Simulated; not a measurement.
{"formula": "Cs3Y2NpS6", "space_group": "C2/m", "property": "Bader charges", "method": {"name": "r²SCAN+rVV10, with Bader's analysis of the density", "program": "our DFT code", "known_error": "In our tests on over 100 crystals, our DFT code's and VASP's mean charges of an element differed by 0.01 e in the median, and by about 0.3 e at most, in perchlorates, where our DFT code's match a calculation with all the electrons."}, "notes": ["A Bader charge is not an oxidation state: in a salt it's usually smaller, and in an alloy it also counts how the atoms share the space.", "Our own script averages the atoms' charges, and gives any maximum of the density on a bond between two like atoms of a non-metal or metalloid to those atoms.", "The values leave out spin–orbit coupling.", "The remaining notes are on the crystal's structure and ground state.", "A partly filled 5f shell has several states in r²SCAN, and a calculation can end in one that is up to 0.1 eV per atom above the lowest, with another gap and another ranking of the magnetic orders.", "The ground state's moments on neptunium are the spins alone, without the orbital moments that spin–orbit coupling brings. The real moments on neptunium, and their order, may be quite different, or they may vanish.", "r²SCAN puts the filled 5f levels of neptunium too high and the empty ones too low, so the real gap may be much wider than r²SCAN's.", "With spin–orbit coupling a gap in r²SCAN+rVV10 is usually too narrow, so it needn't be nearer the real one than the gap without.", "r²SCAN+rVV10 can choose the wrong magnetic order, or give one to a crystal that really has none."], "values": {"mean_charges_e": {"Cs": 0.78, "Y": 2.03, "Np": 1.9, "S": -1.39}, "mean_basin_volumes_Å3": {"Cs": 35.4, "Y": 14.8, "Np": 21.3, "S": 32.3}}, "structure": {"cell": {"a": 7.111, "b": 12.317, "c": 8.359, "beta": 106.47}, "sites": [["Cs", "2a", 0, 0, 0], ["Cs", "4g", 0, 0.3338, 0], ["Y", "4h", 0, 0.1667, 0.5], ["Np", "2d", 0, 0.5, 0.5], ["S", "4i", 0.2214, 0, 0.6835], ["S", "8j", 0.2312, 0.3301, 0.6838]], "relaxed_in": "r²SCAN+rVV10", "starting_structure": "a calculated one from the Alexandria database"}, "ground_state": {"method": "r²SCAN+rVV10", "program": "our DFT code", "energy_above_hull_meV_per_atom": 4, "magnetic_order": "antiferromagnetic"}, "run_times": {"this_property": ["Our DFT code, r²SCAN+rVV10 single point with Bader charges (24 atoms, 72 k-points, spin-polarised): 33 min on 16 vCPUs (Intel Xeon)."]}}